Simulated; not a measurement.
{"formula": "Ti6TaPt5", "space_group": "P2/m", "property": "relaxed structure and formation energy", "method": {"name": "r²SCAN", "program": "dft", "known_error": "On alloys and other crystals with few anions or none in our tests, it missed measured formation enthalpies by 0.05 eV per atom and volumes by 1.5% on average. Its competing phases and elements may have used any of our builds. Put on one zero, their energies agreed within 0.13 meV per atom in nine of ten, but about one magnetic run in fifty ended in another state."}, "notes": ["A learned potential took the relaxation's first steps, and DFT finished it. No distortion of lower symmetry was looked for, except any that an order of spins or orbitals brings, so the crystal may be unstable against one.", "The values with spin–orbit coupling rest on a further run, with no atom moved and the spins started along c. All the others leave it out.", "The hull is built from a list of measured and predicted phases of these elements, in the same method. Most of those were relaxed by a learned potential and then loosely by DFT, which in a few left the potential's cell as it was.", "In our tests the cohesive energies of 22 transition metals missed by 0.4 eV per atom on average, and a compound carries its elements' errors in proportion.", "The states at the Fermi level are averaged over about 0.1 eV.", "A label such as Ti1 counts that element's sites, in the structure's order.", "The formation energy is relative to ω-Ti (lower in r²SCAN than its usual form), bcc Ta and fcc Pt.", "Our list of phases has no other structure of this formula, so none was compared.", "r²SCAN can give a metal moments that are too large, or that the real one lacks, and can choose the wrong order."], "structure": {"cell": {"a": 4.576, "b": 6.194, "c": 6.892, "beta": 103.65}, "sites": [["Ti", "2i", 0, 0.2507, 0], ["Ti", "4o", 0.3699, 0.246, 0.6556], ["Ta", "1d", 0.5, 0, 0], ["Pt", "1e", 0.5, 0.5, 0], ["Pt", "2m", 0.1096, 0, 0.3198], ["Pt", "2n", 0.1038, 0.5, 0.317]], "relaxed_in": "r²SCAN", "before_relaxation": {"source": "a calculated one from the Alexandria database", "space_group": "P2/m", "cell": {"a": 4.617, "b": 6.187, "c": 6.957, "beta": 104.68}, "sites": [["Ti", "2i", 0, 0.2525, 0], ["Ti", "4o", 0.3676, 0.2469, 0.6615], ["Ta", "1d", 0.5, 0, 0], ["Pt", "1e", 0.5, 0.5, 0], ["Pt", "2m", 0.1156, 0, 0.3216], ["Pt", "2n", 0.1105, 0.5, 0.3222]]}}, "values": {"formation_energy_eV_per_atom": -0.805, "energy_above_hull_meV_per_atom": 79, "cohesive_energy_eV_per_atom": 6.18, "band_gap_eV": 0.0, "states_at_fermi_level_per_eV_per_atom": 0.63, "unenhanced_sommerfeld_coefficient_mJ_per_K2_per_mol_of_atoms": 1.49, "density_g_per_cm3": 12.63, "volume_Å3_per_atom": 15.82, "magnetic_order": "antiferromagnetic", "kind_of_order_is_decided_in_this_method": true, "net_moment_μB_per_formula_unit": 0.0, "formation_energy_with_spin_orbit_eV_per_atom": -0.799, "band_gap_with_spin_orbit_eV": 0.0, "states_at_fermi_level_with_spin_orbit_per_eV_per_atom": 0.66, "dimensions_of_bonding": 3, "is_polar": false, "nearest_neighbours_Å": {"Ti–Pt": 2.63, "Ti–Ti": 2.69, "Ti–Ta": 2.76}, "neighbours": {"Ti1": "6 Pt (2 at 2.63, 2 at 2.65 and 2 at 2.76 Å), 2 Ta at 2.77 Å and 6 Ti at 3.09 to 3.27 Å", "Ti2": "5 Ti (1 at 2.69 and 4 at 3.05 to 3.27 Å), 7 Pt at 2.71 to 2.85 Å and 1 Ta at 2.76 Å", "Ta": "8 Ti (4 at 2.76 and 4 at 2.77 Å) and 6 Pt (2 at 3.10, 2 at 3.12 and 2 at 3.15 Å)", "Pt1": "8 Ti (4 at 2.76 and 4 at 2.79 Å), 4 Pt (2 at 3.09 and 2 at 3.15 Å) and 2 Ta at 3.10 Å", "Pt2": "8 Ti at 2.65 to 2.80 Å, 3 Pt (1 at 2.89 and 2 at 3.10 Å) and 2 Ta at 3.12 and 3.15 Å", "Pt3": "8 Ti at 2.63 to 2.85 Å and 5 Pt at 2.90 to 3.15 Å"}, "lowest_mixture_of_other_formulas": [{"formula": "TiPt", "space_group": "P2_1/m", "share_of_atoms": 0.487, "formation_energy_eV_per_atom": -1.005, "structure_is_by_analogy": true}, {"formula": "Ti5Pt3", "space_group": "P-4m2", "share_of_atoms": 0.41, "formation_energy_eV_per_atom": -0.866, "structure_is_by_analogy": true}, {"formula": "Ta13Pt3", "space_group": "Pmmm", "share_of_atoms": 0.103, "formation_energy_eV_per_atom": -0.381, "structure_is_from": "our own calculations"}], "energy_above_that_mixture_meV_per_atom": 79}, "run_times": {"relaxation_and_ground_state": ["The learned potential PET-MAD, first guess at the structure, which DFT may not use (12 atoms): 14 s on 4 vCPUs (Intel Xeon).", "r²SCAN single point, 2 runs (12 atoms): 19 s (180 k-points, light settings) and 25 s (48 k-points, spin-polarised) on 4 vCPUs (Intel Xeon).", "r²SCAN single point, 22 runs: from 7 s (12 atoms, 180 k-points, spin-polarised, light settings) to 2.8 min (24 atoms, 96 k-points, spin-polarised, light settings) on 16 vCPUs, summing to 11 min.", "r²SCAN relaxation, 4 runs: from 12 s (12 atoms, 192 k-points, 7 steps) to 74 s (24 atoms, 240 k-points, spin-polarised, 5 steps) on 16 vCPUs (AMD EPYC), summing to 2.1 min.", "r²SCAN single point, 8 runs (24 atoms, spin-polarised, light settings): from 34 s (90 k-points) to 1.8 min (100 k-points) on 16 vCPUs, summing to 7.0 min.", "r²SCAN single point with band energies (24 atoms, 240 k-points, bands at 198 k-points, spin-polarised): 4.5 min on 16 vCPUs (Intel Xeon).", "r²SCAN single point with density of states (24 atoms, 75 k-points, 600-point k-mesh for the density of states, spin-polarised): 48 s on 16 vCPUs (AMD EPYC).", "r²SCAN+SOC single point with density of states (24 atoms, 75 k-points, 600-point k-mesh for the density of states): 3.0 min on 16 vCPUs (AMD EPYC).", "Together these used 7.5 vCPU-hours."]}}